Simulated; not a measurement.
{"material": "amorphous Hf₀.₈Si₀.₂O₂ on Si₃Ge", "family": "amorphous insulators on silicon, germanium and other cubic channels", "design": {"channel": "Si3Ge", "host": "Hf", "guest": "Si", "share": 0.2, "nitrogen": 0}, "what": "one cell of amorphous Hf₀.₈Si₀.₂O₂", "formula": "Hf28O70Si7", "method": "Quenched from the melt with the learned potential PET-MAD, which also gave the vibrations, and relaxed with its cell in r²SCAN (our DFT code). The gap with vibrations is from one snapshot, so its difference from the gap at rest is noisy. A gap is at Γ. It passes over one filled level for every 20 anions, and up to as many empty ones that are spread over fewer than ten atoms. The optical permittivity is from r²SCAN in VASP.", "check_against_measurements": {"summary": "This method failed its check, against internal photoemission from one group on 12 channels and photoemission from seven groups on silicon. Between channels, a change in the insulator's conduction edge over the channel's valence edge was 0.68 eV off (root mean square), where 0.5 was allowed and predicting no change gives 0.70. A change of insulator was 0.69 eV off for electrons, against 0.64, and 0.87 for holes, against 0.92. Without silica, both were about twice as far off as predicting no change. Against internal photoemission, the conduction edges of insulators other than silica lay 0.5 eV too low on silicon, on average, and 0.5 eV too high on germanium. Barriers for holes were 0.7 eV too high on average, and Al₂O₃'s and HfO₂'s on silicon 0.9 to 2.3 eV too high. Nine of the alloy channels weren't compared, SiGe among them. The channel's gap, which the barrier for electrons subtracts, is unchecked, as are the density, the permittivity and the bonds.", "properties": {}}, "caveats": ["By our own rule, a cell is partly crystallised if its cations' strongest Bragg peak is over half a perfect crystal's. Glassy ones have 0.15 to 0.4 of it, and some lie between.", "The hybrid's gaps of these glasses can miss those of real films by about 2 eV either way. Silica's is 9.9 eV against a measured 8.9 (Afanas'ev and Stesmans, 2000)."], "quench_ps": 13.8, "partly_crystallised": false, "density_g_cm3": 7.441, "optical_permittivity_zz": 3.623, "gap_ev": {"r2scan": 4.862, "hse06": 5.953, "dielectric_dependent_pbe0": 6.958, "dielectric_dependent_pbe0_with_vibrations": 6.646}, "cations": {"Hf": {"anions_around": 6.071, "median_bond_angstrom": 2.095}, "Si": {"anions_around": 4.0, "median_bond_angstrom": 1.623}}, "largest_force_left_ev_angstrom": 0.027, "structure_from_learned_potential": {"lattice_angstrom": [[11.261, 0.0, 0.0], [0.0, 11.261, 0.0], [0.0, 0.0, 11.261]], "sites_fractional": [["O", 0.5769, 0.0116, 0.849], ["O", 0.533, 0.0012, 0.2689], ["O", 0.9693, 0.2355, 0.7158], ["O", 0.3411, 0.3363, 0.484], ["O", 0.5335, 0.9239, 0.4945], ["O", 0.3165, 0.6256, 0.3987], ["O", 0.6456, 0.1233, 0.0966], ["Si", 0.6068, 0.9862, 0.3904], ["Hf", 0.7235, 0.0222, 0.9719], ["O", 0.9045, 0.2917, 0.3637], ["Hf", 0.2451, 0.9386, 0.7577], ["O", 0.1548, 0.6107, 0.5671], ["O", 0.6438, 0.3449, 0.4585], ["Si", 0.0632, 0.5171, 0.6182], ["Si", 0.6241, 0.4621, 0.3798], ["O", 0.5666, 0.5382, 0.8215], ["Hf", 0.8103, 0.8843, 0.5245], ["O", 0.6558, 0.118, 0.4215], ["O", 0.9384, 0.0029, 0.5855], ["O", 0.3608, 0.5343, 0.1445], ["Hf", 0.1538, 0.2535, 0.7536], ["Hf", 0.2045, 0.792, 0.0129], ["Hf", 0.7148, 0.7815, 0.1645], ["O", 0.6569, 0.4291, 0.2373], ["O", 0.3803, 0.806, 0.0869], ["O", 0.3249, 0.2646, 0.7364], ["Hf", 0.2324, 0.9636, 0.2736], ["O", 0.9521, 0.4876, 0.5227], ["O", 0.6951, 0.7751, 0.6062], ["O", 0.8586, 0.6903, 0.8464], ["Hf", 0.8822, 0.6193, 0.4022], ["O", 0.748, 0.6409, 0.0705], ["O", 0.1157, 0.3822, 0.6219], ["O", 0.2619, 0.0557, 0.4328], ["Si", 0.5261, 0.4189, 0.8952], ["O", 0.9159, 0.7485, 0.5148], ["Hf", 0.3904, 0.6945, 0.2353], ["O", 0.1028, 0.1559, 0.9038], ["O", 0.2375, 0.1422, 0.2312], ["Hf", 0.4502, 0.9324, 0.9764], ["O", 0.8682, 0.4567, 0.9179], ["O", 0.1069, 0.8708, 0.8632], ["O", 0.1917, 0.9648, 0.092], ["Si", 0.8782, 0.5528, 0.8075], ["Hf", 0.9978, 0.3523, 0.2265], ["Hf", 0.2317, 0.4588, 0.0119], ["Hf", 0.9515, 0.302, 0.5285], ["O", 0.3404, 0.8213, 0.8686], ["O", 0.4071, 0.9889, 0.6882], ["O", 0.7279, 0.906, 0.3653], ["Si", 0.6553, 0.219, 0.523], ["O", 0.3256, 0.8324, 0.3411], ["Hf", 0.5649, 0.9067, 0.6668], ["Hf", 0.3688, 0.5036, 0.5168], ["O", 0.5643, 0.7206, 0.2344], ["O", 0.8333, 0.9013, 0.0509], ["O", 0.7162, 0.0013, 0.6369], ["O", 0.863, 0.3191, 0.0952], ["O", 0.8678, 0.7319, 0.2573], ["O", 0.715, 0.5664, 0.4186], ["O", 0.3215, 0.3095, 0.0695], ["O", 0.8259, 0.1665, 0.8954], ["Hf", 0.1133, 0.0109, 0.5256], ["Hf", 0.9328, 0.8318, 0.9117], ["O", 0.1429, 0.363, 0.3227], ["O", 0.0265, 0.7451, 0.0364], ["O", 0.5212, 0.7457, 0.7443], ["O", 0.4825, 0.4792, 0.344], ["O", 0.3268, 0.0602, 0.89], ["O", 0.2406, 0.6279, 0.9366], ["Hf", 0.6371, 0.6158, 0.6674], ["Si", 0.5263, 0.1127, 0.1763], ["O", 0.3412, 0.5694, 0.6825], ["O", 0.895, 0.5091, 0.2316], ["O", 0.3888, 0.4639, 0.9066], ["O", 0.7813, 0.5244, 0.7053], ["O", 0.5467, 0.2867, 0.8517], ["O", 0.0881, 0.4915, 0.115], ["Hf", 0.7633, 0.4686, 0.095], ["O", 0.1944, 0.7201, 0.1817], ["O", 0.0613, 0.6414, 0.3564], ["Hf", 0.2367, 0.2348, 0.3905], ["O", 0.1222, 0.3769, 0.8905], ["Hf", 0.3919, 0.6342, 0.8267], ["O", 0.0853, 0.1889, 0.4858], ["O", 0.0699, 0.242, 0.0986], ["O", 0.009, 0.5506, 0.7459], ["O", 0.538, 0.5322, 0.5557], ["O", 0.1639, 0.0789, 0.686], ["Hf", 0.4736, 0.3976, 0.1751], ["Hf", 0.1836, 0.7392, 0.4448], ["Hf", 0.0264, 0.6463, 0.1816], ["Hf", 0.8477, 0.1012, 0.7198], ["O", 0.8369, 0.9548, 0.8264], ["Hf", 0.4565, 0.1595, 0.7637], ["O", 0.0983, 0.9006, 0.3737], ["O", 0.5566, 0.1905, 0.6219], ["O", 0.5869, 0.4257, 0.029], ["O", 0.4173, 0.0675, 0.0903], ["O", 0.611, 0.8855, 0.0393], ["Hf", 0.9642, 0.2789, 0.9506], ["O", 0.7888, 0.2249, 0.5862], ["Hf", 0.2266, 0.1464, 0.0466], ["O", 0.4852, 0.2337, 0.2402], ["O", 0.1931, 0.8596, 0.5963]]}, "structure_after_r2scan": {"lattice_angstrom": [[11.19, -0.198, 0.046], [-0.198, 11.203, -0.215], [0.046, -0.215, 11.248]], "sites_fractional": [["O", 0.5799, 0.0102, 0.8497], ["O", 0.5243, 0.0035, 0.2692], ["O", 0.9714, 0.2337, 0.7171], ["O", 0.3364, 0.3395, 0.4902], ["O", 0.5364, 0.9149, 0.4899], ["O", 0.3245, 0.6338, 0.3964], ["O", 0.6485, 0.1242, 0.1024], ["Si", 0.6033, 0.9826, 0.385], ["Hf", 0.7251, 0.0205, 0.9739], ["O", 0.9091, 0.292, 0.3654], ["Hf", 0.2423, 0.9369, 0.7548], ["O", 0.166, 0.6081, 0.5615], ["O", 0.641, 0.3407, 0.462], ["Si", 0.0689, 0.5214, 0.6206], ["Si", 0.6222, 0.4563, 0.3853], ["O", 0.5713, 0.5398, 0.8255], ["Hf", 0.807, 0.8824, 0.5128], ["O", 0.661, 0.1132, 0.4215], ["O", 0.9363, 0.0038, 0.5786], ["O", 0.3592, 0.5371, 0.1518], ["Hf", 0.1575, 0.2562, 0.7517], ["Hf", 0.1971, 0.7899, 0.0051], ["Hf", 0.7219, 0.7881, 0.1697], ["O", 0.656, 0.4275, 0.2412], ["O", 0.3776, 0.8059, 0.0833], ["O", 0.3303, 0.2644, 0.7404], ["Hf", 0.226, 0.9561, 0.2639], ["O", 0.9578, 0.4892, 0.5244], ["O", 0.6933, 0.7723, 0.5982], ["O", 0.8407, 0.6863, 0.8397], ["Hf", 0.8853, 0.6138, 0.4087], ["O", 0.7614, 0.6418, 0.0788], ["O", 0.1156, 0.3863, 0.627], ["O", 0.261, 0.0567, 0.4257], ["Si", 0.5281, 0.4219, 0.8984], ["O", 0.9161, 0.7521, 0.518], ["Hf", 0.3925, 0.7042, 0.2325], ["O", 0.1046, 0.158, 0.8996], ["O", 0.2277, 0.1364, 0.2265], ["Hf", 0.4507, 0.9305, 0.973], ["O", 0.8699, 0.4572, 0.9154], ["O", 0.1015, 0.865, 0.8573], ["O", 0.1901, 0.9639, 0.0792], ["Si", 0.8754, 0.5489, 0.8044], ["Hf", 0.001, 0.3567, 0.2278], ["Hf", 0.2322, 0.4594, 0.0189], ["Hf", 0.9527, 0.302, 0.5311], ["O", 0.3348, 0.8199, 0.8642], ["O", 0.4082, 0.9818, 0.6867], ["O", 0.7232, 0.9039, 0.3491], ["Si", 0.6564, 0.2166, 0.525], ["O", 0.3265, 0.8402, 0.3401], ["Hf", 0.5648, 0.9011, 0.6649], ["Hf", 0.3623, 0.5103, 0.517], ["O", 0.5663, 0.7224, 0.2311], ["O", 0.8358, 0.9027, 0.0518], ["O", 0.7167, 0.9976, 0.6333], ["O", 0.8654, 0.3232, 0.0943], ["O", 0.8683, 0.7363, 0.2691], ["O", 0.7151, 0.5625, 0.4302], ["O", 0.3235, 0.3103, 0.0715], ["O", 0.8258, 0.1654, 0.896], ["Hf", 0.1144, 0.0118, 0.5222], ["Hf", 0.9274, 0.8274, 0.9078], ["O", 0.1506, 0.3632, 0.319], ["O", 0.0188, 0.7354, 0.0264], ["O", 0.5278, 0.7444, 0.7504], ["O", 0.481, 0.4741, 0.3517], ["O", 0.3287, 0.0606, 0.8872], ["O", 0.2435, 0.6236, 0.9439], ["Hf", 0.6451, 0.6139, 0.67], ["Si", 0.525, 0.1146, 0.1786], ["O", 0.336, 0.5655, 0.6906], ["O", 0.8922, 0.5101, 0.2383], ["O", 0.3905, 0.4633, 0.9113], ["O", 0.7823, 0.5095, 0.6993], ["O", 0.5511, 0.2884, 0.8543], ["O", 0.0873, 0.4986, 0.1208], ["Hf", 0.7641, 0.4682, 0.0995], ["O", 0.1823, 0.7446, 0.1836], ["O", 0.0626, 0.6389, 0.3552], ["Hf", 0.2375, 0.2345, 0.3871], ["O", 0.1241, 0.3807, 0.8897], ["Hf", 0.3958, 0.6324, 0.8313], ["O", 0.0872, 0.19, 0.487], ["O", 0.0713, 0.2471, 0.0958], ["O", 0.0106, 0.5628, 0.7466], ["O", 0.5319, 0.5342, 0.5652], ["O", 0.1672, 0.0775, 0.6849], ["Hf", 0.4698, 0.3997, 0.1786], ["Hf", 0.1874, 0.7416, 0.4408], ["Hf", 0.0176, 0.6549, 0.1821], ["Hf", 0.8473, 0.0983, 0.7191], ["O", 0.8375, 0.9514, 0.8254], ["Hf", 0.4567, 0.158, 0.7663], ["O", 0.0943, 0.8966, 0.3715], ["O", 0.5571, 0.1836, 0.6226], ["O", 0.5857, 0.432, 0.0338], ["O", 0.4179, 0.0679, 0.0878], ["O", 0.6104, 0.8847, 0.039], ["Hf", 0.9656, 0.2822, 0.9483], ["O", 0.7895, 0.2251, 0.5891], ["Hf", 0.2251, 0.1458, 0.0438], ["O", 0.4806, 0.2361, 0.2433], ["O", 0.1901, 0.86, 0.5913]]}, "run_times": ["r²SCAN and HSE06 on the channel's crystal in our DFT code (8 atoms): 120 s on 16 vCPUs (Intel Xeon).", "melt, quench and vibrations of the glass with PET-MAD, 6 runs (105 atoms): 2,193 to 2,435 s each on 4 vCPUs (AMD EPYC).", "r²SCAN relaxation of the glass in our DFT code, 6 runs (105 atoms): 224 to 977 s each on 16 vCPUs (AMD EPYC, Intel Xeon).", "levels of the glass in our DFT code, once with HSE06 and twice with dielectric-dependent PBE0, 6 runs (105 atoms): 405 to 776 s each on 16 vCPUs (AMD EPYC, Intel Xeon).", "melt and quench of the insulator on the channel with PET-MAD, 10 runs (224 atoms): 981 to 1,830 s each on 16 vCPUs (AMD EPYC).", "r²SCAN relaxation of the stack in our DFT code, 10 runs (224 atoms): 171 to 365 s each on 16 vCPUs (AMD EPYC, Intel Xeon)."]}